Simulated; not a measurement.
{"formula": "CsLiHgS2", "space_group": "Cmme", "property": "spin–orbit splittings at the band edges", "method": {"name": "r²SCAN with spin–orbit coupling", "program": "dft", "known_error": "In our tests on 11 semiconductors with no atom heavier than tellurium, r²SCAN's split-off energies were typically 5% under the measured ones (in Carrier and Wei, arXiv:cond-mat/0403409), while its gaps are usually too narrow, and its spin splittings have had only one test against measurement (Sakano et al., arXiv:1205.3005)."}, "notes": ["The bands, and so the gap, were made self-consistent with spin–orbit coupling, with no atom moved.", "The crystal has an inversion, which with time reversal keeps every level twofold, so no band's spins are split.", "Coordinates of k are in the reciprocal axes of the conventional cell.", "The remaining notes are on the crystal's structure and ground state.", "The gap in r²SCAN+rVV10 is typically 20 to 30% too narrow, by our tests.", "With spin–orbit coupling a gap in r²SCAN+rVV10 is usually too narrow, so it needn't be nearer the real one than the gap without."], "caution": "The crystal's structure or ground state is in some doubt; see the notes after the results.", "structure": {"cell": {"a": 6.146, "b": 14.265, "c": 6.137}, "sites": [["Cs", "4g", 0, 0.25, 0.26], ["Li", "4a", 0.25, 0, 0], ["Hg", "4d", 0, 0, 0.5], ["S", "8m", 0, 0.1057, 0.7886]], "relaxed_in": "r²SCAN+rVV10", "starting_structure": "a guess, made by putting other elements into another crystal's structure, and relaxing or resizing it with learned potentials"}, "values": {"r²SCAN_gap_without_the_coupling_eV": 2.93, "r²SCAN_gap_with_the_coupling_eV": 2.72, "valence_top_at": "zone-boundary point k = (0, 0, 0.5)", "conduction_bottom_at": "zone-boundary point k = (0, 1, 0)", "valence_spin_splitting_meV": 0, "valence_spin_splitting_coefficient_α_eV_Å": 0, "conduction_spin_splitting_meV": 0, "conduction_spin_splitting_coefficient_α_eV_Å": 0}, "ground_state": {"method": "r²SCAN+rVV10", "program": "dft", "energy_above_hull_meV_per_atom": 0, "magnetic_order": "none"}, "notes_on_the_results": {"notes": ["Without the coupling, the conduction edge at the zone-boundary point k = (0, 1, 0) has three levels within 553 meV. With it, the second pair of levels there lies 331 meV higher than the first, and the third 749 meV higher. The closest fit to one threefold level has a split-off energy of 399 meV. That doesn't count as a value, since levels so far apart may be unrelated, and fit by chance.", "Without the coupling, the valence edge isn't a threefold level that lies clear of the other bands, so it gets no split-off energy.", "The remaining notes are on the crystal's structure and ground state.", "Learned potentials relaxed some other structures of this formula and put them higher, and DFT didn't calculate them, so one may still be lower."]}, "run_times": {"this_property": ["r²SCAN single point, 2 runs (10 atoms): 8 s (36 k-points) and 15 s (144 k-points) on 4 vCPUs (Intel Xeon).", "r²SCAN single point with band energies, 3 runs (10 atoms, 36 k-points): from 7 s (bands at 7 k-points) to 22 s (bands at 64 k-points) on 4 vCPUs (Intel Xeon), summing to 49 s.", "r²SCAN+SOC single point with band energies (10 atoms, 36 k-points, with a search for the band edges over many further k-points): 6 s on 16 vCPUs (AMD EPYC).", "Together these used 6.4 vCPU-minutes."]}}